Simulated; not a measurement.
{"formula": "CsMgMn2I8", "space_group": "R-3", "property": "electric field gradients and quadrupole couplings", "method": {"name": "r²SCAN+U+rVV10 (U = 1.7 eV on Mn)", "program": "dft", "known_error": "In our tests on 74 crystals, none a known magnet or with a U, 83 quadrupole couplings lay typically 10% from the measured ones, but small ones can be far off, and in four salts with nearly degenerate d orbitals Fe's Mössbauer splittings were mostly 1.6 to 3 times too large."}, "notes": ["The gradients are for atoms at rest. Vzz is the tensor's principal value of largest size. A coupling is the size of eQVzz/h, for the isotope's tabulated quadrupole moment Q (Stone, IAEA, INDC(NDS)-0833, 2021). A site's number counts its element's sites in the structure's order.", "Spin–orbit coupling is left out, which can move the gradients at and beside I. In our tests it moved some heavy elements' by next to nothing, and Bi's in Bi₂Se₃ by over half.", "The gradients are those of the magnetic state, whose order, uneven filling of the orbitals or slight distortion can give a site a gradient or an asymmetry that the structure's symmetry forbids. Where it makes a site's atoms differ, the largest is given. An NQR line leaves out the hyperfine field of that order, which would split it.", "The remaining notes are on the crystal's structure and ground state.", "r²SCAN+U+rVV10 can choose the wrong magnetic order, or give one to a crystal that really has none."], "caution": "Some of these results are doubtful; see the notes after them.", "structure": {"cell": {"a": 7.278, "c": 30.532}, "sites": [["Cs", "3a", 0, 0, 0], ["Mg", "3b", 0, 0, 0.5], ["Mn", "6c", 0, 0, 0.2467], ["I", "6c", 0, 0, 0.334], ["I", "18f", 0.025, 0.3377, 0.5552]], "relaxed_in": "r²SCAN+U+rVV10 (U = 1.7 eV on Mn)", "starting_structure": "a calculated one from the Alexandria database"}, "values": {"sites": {"Cs": {"Vzz_1e21_V_per_m2": 0.78, "asymmetry": 0.0, "isotope": "133Cs", "quadrupole_coupling_size_MHz": 0.065, "highest_NQR_line_MHz": 0.014}, "Mg": {"Vzz_1e21_V_per_m2": -0.05, "asymmetry": 0.0, "isotope": "25Mg", "quadrupole_coupling_size_MHz": 0.236, "highest_NQR_line_MHz": 0.071}, "Mn": {"Vzz_1e21_V_per_m2": -0.33, "asymmetry": 0.0, "isotope": "55Mn", "quadrupole_coupling_size_MHz": 2.66, "highest_NQR_line_MHz": 0.797}, "I1": {"Vzz_1e21_V_per_m2": 19.5, "asymmetry": 0.0, "Vzz_axis": "along c (towards a neighbouring Mn)", "isotope": "127I", "quadrupole_coupling_size_MHz": 325, "highest_NQR_line_MHz": 97.6}, "I2": {"Vzz_1e21_V_per_m2": 23.2, "asymmetry": 0.53, "Vzz_axis": "at 22° to its shortest bond (to Mn)", "isotope": "127I", "quadrupole_coupling_size_MHz": 386, "highest_NQR_line_MHz": 110}}}, "ground_state": {"method": "r²SCAN+U+rVV10", "program": "dft", "energy_above_hull_meV_per_atom": 97, "magnetic_order": "ferromagnetic"}, "notes_on_the_results": {"notes": ["By Löwdin's projections, I1's p orbital along the axis of Vzz holds 1.73 electrons, and the two across it 1.83 each on average; I2's p orbital along the axis of Vzz holds 1.76 electrons, and the two across it 1.87 each on average. These counts move charge from anions to cations, so they compare only between sites with like neighbours, and to about 0.03 electron. In our tests an imbalance of under 0.2 electron followed the gradient poorly.", "At Cs, Mg and Mn, a coarser mesh of k-points may change the gradient by up to a quarter, or by 0.04 × 10²¹ V/m² where it is small.", "The remaining notes are on the crystal's structure and ground state.", "The electrons with a U may settle in several states, and this is the lowest that a search found in this cell.", "The ground state's Fermi level lies about 0.2 eV below a gap of about 2.9 eV, with 1 hole between them for every 12 atoms.", "The crystal comes out as a metal with its U, which suits insulators: a U favours moments, and an order of charges or orbitals that would open a gap can be missed."]}, "run_times": {"this_property": ["r²SCAN+U+rVV10 single point with electric field gradients, 2 runs (12 atoms, spin-polarised): 99 s (196 k-points) and 3.0 min (500 k-points) on 16 vCPUs (Intel Xeon).", "r²SCAN+U+rVV10 single point (12 atoms, 196 k-points, spin-polarised): 99 s on 16 vCPUs (Intel Xeon).", "Together these used 1.7 vCPU-hours."]}}